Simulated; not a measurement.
{"formula": "Cs3ThU2O9", "space_group": "P3m1", "property": "effective masses", "method": {"name": "r²SCAN+U without spin–orbit coupling or phonons, as the bare bands' conductivity masses, averaged over each edge's carriers at 300 K", "program": "The DFT code and BoltzTraP2 26.3.1"}, "notes": ["A carrier's mass is the harmonic mean over directions.", "The distance to the next band is the least at one k-point, among the states within 0.1 eV of the edge.", "A density-of-states mass is that of one band with both spins which would hold as many carriers.", "The moments are held in their order, which a real crystal may have lost at 300 K. Another order, even of nearly the same energy, can halve or double a heavy mass.", "Values are capped at 50 mₑ. A heavier mass is only rough, and the interpolation's noise can make it far too light.", "These masses can depend strongly on the U, and with the same U two codes differed by a quarter in one of our tests. Real carriers in such a crystal may hop as small polarons, which are left out.", "In reality an actinide's 5f bands are much changed by spin–orbit coupling and by correlation, which are left out, so the figures for any edge that is made of them are only a rough guide.", "The remaining notes are on the crystal's structure and ground state.", "The ground state's moments on uranium are the spins alone, without the orbital moments that spin–orbit coupling brings. The real moments on uranium, and their order, may be quite different, or they may vanish.", "In our tests on UO₂, CeO₂ and CeF₃, the gap in r²SCAN+U was about 1 to 3 eV too narrow (against the measured gaps in Chen and Kaltsoyannis, J. Phys. Chem. C 126, 11426, 2022; Lukens et al., Chemical Science, 2023; and Itoh et al., Journal of Luminescence, 2009).", "With spin–orbit coupling a gap in r²SCAN+U is usually too narrow, so it needn't be nearer the real one than the gap without.", "r²SCAN+U can choose the wrong magnetic order, or give one to a crystal that really has none.", "With a U, an order of the f orbitals can distort a crystal far more than it really does."], "caution": "Some of these results are doubtful; see the notes after them.", "structure": {"cell": {"a": 6.282, "c": 7.692}, "sites": [["Cs", "1a", 0, 0, 0], ["Cs", "1b", "1/3", "2/3", 0.333], ["Cs", "1c", "2/3", "1/3", 0.6652], ["Th", "1a", 0, 0, 0.5021], ["U", "1b", "1/3", "2/3", 0.8353], ["U", "1c", "2/3", "1/3", 0.1615], ["O", "3d", 0.1739, 0.8261, 0.6757], ["O", "3d", 0.5046, 0.4954, 0.0036], ["O", "3d", 0.8228, 0.1772, 0.3192]], "relaxed_in": "r²SCAN+U (U = 1 eV on uranium)", "starting_structure": "a calculated one from the Alexandria database"}, "values": {"electron_mass_mₑ": "over 50", "electron_masses_by_direction_mₑ": {"in the ab plane": "over 50", "along c": "over 50"}, "electron_density_of_states_mass_mₑ": 24, "effective_density_of_conduction_states_at_300_K_per_cm3": 3e+21, "conduction_bottom_at": "A", "distance_to_the_next_conduction_band_of_its_spin_eV": 0.43, "distance_to_the_conduction_bottom_of_the_other_spin_eV": 0.03, "hole_mass_mₑ": "over 50", "hole_masses_by_direction_mₑ": {"in the ab plane": "over 50", "along c": "over 50"}, "hole_density_of_states_mass_mₑ": 20, "effective_density_of_valence_states_at_300_K_per_cm3": 2.2e+21, "valence_top_at": "K", "distance_to_the_next_valence_band_of_its_spin_eV": 0.69, "distance_to_the_valence_top_of_the_other_spin_eV": 0.68}, "ground_state": {"method": "r²SCAN+U", "program": "dft", "energy_above_hull_meV_per_atom": 72, "magnetic_order": "ferromagnetic", "kind_of_order_is_decided_in_this_method": false}, "notes_on_the_results": {"notes": ["Electrons, whose edge lies at A: 1400 mₑ in the ab plane and 87 along c, with a harmonic mean of 230. Their density-of-states mass, that of one band with both spins which would hold as many carriers as all their valleys do, is 24.4 mₑ. At the edge's own wavevector, the next band of its spin lies 0.46 eV higher. Among the states within 0.1 eV of the edge, that vertical distance falls to about 0.43 eV. The other spin's edge lies about 0.03 eV higher.", "Holes, whose edge lies at K: 810 mₑ in the ab plane and 77 along c, with a harmonic mean of 190. Their density-of-states mass, that of one band with both spins which would hold as many carriers as all their valleys do, is 19.6 mₑ. At the edge's own wavevector, the next band of its spin lies 1.06 eV lower. Among the states within 0.1 eV of the edge, that vertical distance falls to about 0.69 eV. The other spin's edge lies about 0.68 eV lower.", "The gap of these bands, 1.53 eV, is well under HSE06's, 3.00, so their edges may be other states than the real ones, or have other shapes.", "The remaining notes are on the crystal's structure and ground state.", "The crystal's relaxation began in space group P-3m1 with 15 atoms in the primitive cell, and didn't keep that symmetry.", "The magnetic order is undecided, since the lowest states are too close to rank with confidence."], "on_the_method": {"known_error": "We have no test on magnets or on bands as narrow as its electrons' and holes', whose masses depend strongly on the functional and the U, and whose real carriers often hop as small polarons."}}, "run_times": {"this_property": ["r²SCAN+U single point with band energies, 4 runs (15 atoms, 144 k-points, spin-polarised): from 41 s (bands at 38 k-points) to 2.6 min (bands at 320 k-points) on 16 vCPUs, summing to 5.0 min.", "BoltzTraP2, band interpolation and Boltzmann transport (15 atoms, 7 bands, 38 irreducible k-points): 5 s on 4 vCPUs (AMD EPYC).", "Together these used 80 vCPU-minutes."]}}